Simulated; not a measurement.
{"formula": "BaMn2Sb2", "space_group": "I4/mmm", "property": "relaxed structure and ground state", "method": {"name": "vdW-DF2", "program": "VASP 6.6.1", "in_general": "The crystal is relaxed with density functional theory in VASP, a plane-wave PAW code, using vdW-DF2, a nonlocal van der Waals functional, with spin. DFT starts from a learned potential's guess (PET-MAD or PET-OMat) where that lies near the starting structure, and from the starting structure too where the guess goes far. A few collinear magnetic orders are tried wherever a moment survives, and the relaxation keeps the starting symmetry unless such an order lowers it. All this is at 0 K, for perfectly ordered crystals, without zero-point energy, spin–orbit coupling or a Hubbard U. VASP gives the energies, forces and stresses, and our own optimiser moves the atoms and the cell, with the stress corrected for the finite cutoff.", "caveats": ["This functional's exchange is a GGA's, which makes a magnetic insulator's gap far too narrow, or closes it. In our test rev-vdW-DF2 gave NiCl₂ 1.0 eV, where HSE06 gave 4.2."]}, "notes": ["This functional's exchange is a GGA's, which makes a magnetic insulator's gap far too narrow, or closes it. In our test rev-vdW-DF2 gave NiCl₂ 1.0 eV, where HSE06 gave 4.2."], "values": {"volume_Å3_per_atom": 29.8, "density_g_per_cm3": 5.47, "formation_energy_eV_per_atom": -0.427, "band_gap_eV": 0.36, "least_direct_gap_eV": 0.49, "magnetic_order": "antiferromagnetic", "net_spin_moment_μB_per_formula_unit": 0.0, "largest_atomic_spin_moment_μB": 3.8}, "structure": {"cell": {"a": 4.486, "c": 14.804}, "sites": [["Ba", "2a", 0, 0, 0], ["Mn", "4d", 0, 0.5, 0.25], ["Sb", "4e", 0, 0, 0.3616]], "relaxed_in": "vdW-DF2", "starting_structure": "a calculated one from the Materials Project", "before_relaxation": {"space_group": "I4/mmm", "cell": {"a": 4.53, "c": 12.944}, "sites": [["Ba", "2a", 0, 0, 0], ["Mn", "4d", 0, 0.5, 0.25], ["Sb", "4e", 0, 0, 0.3638]]}}, "notes_on_the_results": {"notes": ["Relaxed BaMn₂Sb₂: space group I4/mmm, 5 atoms in the primitive cell, 29.80 Å³ per atom, 5.47 g/cm³", "Neighbours: Ba has 8 Sb at 3.78 Å, 8 Mn at 4.33 Å and 4 Ba at 4.49 Å. Mn has 4 Sb at 2.79 Å and 4 Mn at 3.17 Å. Sb has 4 Mn at 2.79 Å and 4 Ba at 3.78 Å.", "Formation energy: −0.427 eV per atom, from bcc Ba (space group Im-3m), antiferromagnetic γ-Mn (space group I4/mmm, not its usual form) and rhombohedral Sb (space group R-3m).", "Magnetism: antiferromagnetic, with no net moment. Spins are opposed in all of the Mn–Mn pairs at 3.17 Å and in none at 4.49 Å. The spins form alternating (101) layers, 2.1 Å apart. The moments within atomic spheres, whose radii are about 0.4 of each atom's shortest bond and so grow with it, are Mn ±3.80 μB.", "This is the lowest state found from 19 collinear starts. On one structure close to the final one, rougher runs with fewer k-points give the states these energies in meV per Mn, by the share of Mn–Mn pairs that are opposed: this order (all at 3.17 Å and all at 7.40 Å), −322; all at 3.17 Å and none at 7.40 Å, −307; half at 3.17 Å and all at 7.40 Å, −239; half at 3.17 Å and half at 7.40 Å, −173; parallel, 0. With each relaxed and with the full k-points, this state lies 307 meV per Mn below parallel spins. The list leaves out further states, from +4.0 up. In the list, the states at −173 and 0 are metals.", "Band gap (vdW-DF2): 0.36 eV, indirect, from a point near k = (0.03, 0.03, 0) to the zone-boundary point k = (0.5, 0.5, 0). The least direct gap is 0.49 eV, at a point near k = (0, 0, 0.67). Here k is in the reciprocal axes of the conventional cell."]}, "run_times": {"this_calculation": ["VASP, vdW-DF2 single point, 28 runs (spin-polarised): from 39 s (5 atoms, 32 k-points, light settings) to 9.0 min (10 atoms, 144 k-points, light settings) on 16 vCPUs, summing to 81 min.", "VASP, vdW-DF2 single point (20 atoms, 64 k-points, spin-polarised, light settings): 14 min on 32 vCPUs (Intel Xeon).", "The learned potential PET-OMat, finite-difference Hessian to precondition DFT's relaxation, 4 runs (5 atoms): 8 to 11 s each on 4 vCPUs (AMD EPYC), summing to 40 s.", "VASP, vdW-DF2 relaxation, 4 runs (5 atoms, spin-polarised): from 2.7 min (147 k-points, 3 steps) to 5.9 min (288 k-points, 4 steps) on 16 vCPUs, summing to 19 min.", "VASP, vdW-DF2 single point with band energies (5 atoms, 147 k-points, bands at 120 k-points, spin-polarised): 3.7 min on 16 vCPUs (Intel Xeon).", "Together these used 35 vCPU-hours."]}}